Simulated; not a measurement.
{"formula": "YTaFe2", "space_group": "P4/mmm", "property": "Bader charges", "method": {"name": "r²SCAN, with Bader's analysis of the density", "program": "our DFT code", "known_error": "In our tests on over 100 crystals, our DFT code's and VASP's mean charges of an element differed by 0.01 e in the median, and by about 0.3 e at most, in perchlorates, where our DFT code's match a calculation with all the electrons."}, "notes": ["A Bader charge is not an oxidation state: in a salt it's usually smaller, and in an alloy it also counts how the atoms share the space.", "Our own script averages the atoms' charges, and gives any maximum of the density on a bond between two like atoms of a non-metal or metalloid to those atoms.", "Electrons between the atoms, as in an electride, count as an atom's unless the density has a maximum there.", "The values leave out spin–orbit coupling.", "The remaining notes are on the crystal's structure and ground state.", "r²SCAN puts the magnetic metals Cr, Fe and Co too low in energy beside many of their compounds, so one that has been made can seem unstable, most of all where that element is among its competing phases.", "r²SCAN can give a metal moments that are too large, or that the real one lacks, and can choose the wrong order."], "structure": {"cell": {"a": 3.265, "c": 6.652}, "sites": [["Y", "1a", 0, 0, 0], ["Ta", "1b", 0, 0, 0.5], ["Fe", "2h", 0.5, 0.5, 0.3104]], "relaxed_in": "r²SCAN", "starting_structure": "a calculated one from the Alexandria database"}, "values": {"mean_charges_e": {"Y": 1.39, "Ta": 0.75, "Fe": -1.07}, "mean_basin_volumes_Å3": {"Y": 16.6, "Ta": 16.1, "Fe": 19.1}}, "ground_state": {"method": "r²SCAN", "program": "our DFT code", "energy_above_hull_meV_per_atom": 213, "magnetic_order": "ferromagnetic"}, "run_times": {"this_property": ["Our DFT code, r²SCAN single point with Bader charges (4 atoms, 2,744 k-points, spin-polarised): 73 s on 4 vCPUs (Intel Xeon)."]}}